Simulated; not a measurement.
{"material": "amorphous Si₀.₇Al₀.₃O₁.₈₅ on GaN", "family": "amorphous insulators on GaN and silicon carbide", "design": {"channel": "GaN", "host": "Si", "guest": "Al", "share": 0.3, "nitrogen": 0}, "what": "one cell of amorphous Si₀.₇Al₀.₃O₁.₈₅", "formula": "Al12O74Si28", "method": "Quenched from the melt with the learned potential PET-MAD, which also gave the vibrations, and relaxed with its cell in r²SCAN (our DFT code). The gap with vibrations is from one snapshot, so its difference from the gap at rest is noisy. A gap is at Γ. It passes over one filled level for every 20 anions, and up to as many empty ones that are spread over fewer than ten atoms. The optical permittivity is from r²SCAN in VASP.", "check_against_measurements": {"summary": "Barriers for holes were compared with 18 photoemission values from three groups, mostly of simple oxides on GaN. A change of insulator within one group's values was 0.63 eV off, against 1.03 eV for predicting no change, but among the metal oxides alone it was hardly better than predicting no change. Barriers for electrons failed the same check (1.6 eV off, no better than no change), and oxynitrides, the interface's own dipole and the other properties are unchecked.", "properties": {"barrier for holes": {"bar": "missed, with an error in a change of 0.63 eV, where 0.5 was allowed and predicting no change gives 1.03", "least_change_taken_as_resolved": "0.65 eV"}}, "failed": {"barrier for electrons": "an error in a change of 1.63 eV, against a bar of 0.50 and 1.60 for predicting no change"}}, "caveats": ["The hybrid's gaps of these glasses can miss those of real films by about 2 eV either way. Silica's is 9.9 eV against a measured 8.9 (Afanas'ev and Stesmans, 2000), and MgO's barriers on GaN are 2.3 eV for holes and 0.1 for electrons, against a measured 1.2 and 2.8 (Supardan and colleagues, 2019)."], "caution": "Some of these results are doubtful; see the notes after them.", "quench_ps": 13.8, "partly_crystallised": false, "density_g_cm3": 2.145, "optical_permittivity_zz": 2.097, "gap_ev": {"r2scan": 5.02, "hse06": 6.097, "dielectric_dependent_pbe0": 9.2, "dielectric_dependent_pbe0_with_vibrations": 9.013}, "cations": {"Al": {"anions_around": 4.083, "median_bond_angstrom": 1.751}, "Si": {"anions_around": 4.0, "median_bond_angstrom": 1.62}}, "largest_force_left_ev_angstrom": 0.018, "structure_from_learned_potential": {"lattice_angstrom": [[12.063, 0.0, 0.0], [0.0, 12.063, 0.0], [0.0, 0.0, 12.063]], "sites_fractional": [["Al", 0.7, 0.6112, 0.6583], ["O", 0.5789, 0.0212, 0.9936], ["O", 0.7292, 0.6266, 0.5205], ["O", 0.4513, 0.2941, 0.6482], ["O", 0.5598, 0.6184, 0.695], ["O", 0.1936, 0.66, 0.8849], ["Al", 0.8876, 0.4866, 0.9812], ["Al", 0.9345, 0.2172, 0.1533], ["O", 0.4587, 0.7162, 0.8716], ["Si", 0.9685, 0.0132, 0.3089], ["O", 0.8144, 0.2913, 0.14], ["O", 0.2142, 0.2938, 0.5726], ["Si", 0.9852, 0.4501, 0.2223], ["Si", 0.4577, 0.0567, 0.947], ["O", 0.188, 0.1012, 0.4639], ["O", 0.7486, 0.5005, 0.7428], ["O", 0.4126, 0.5185, 0.0446], ["Si", 0.2598, 0.0682, 0.0971], ["O", 0.6249, 0.1314, 0.69], ["O", 0.5627, 0.7563, 0.2115], ["Si", 0.34, 0.4983, 0.1621], ["Al", 0.8676, 0.7281, 0.8391], ["O", 0.9596, 0.1533, 0.2875], ["O", 0.9082, 0.4813, 0.1213], ["Al", 0.529, 0.2243, 0.7468], ["Si", 0.2871, 0.8271, 0.6285], ["O", 0.8853, 0.6178, 0.927], ["O", 0.7702, 0.0186, 0.0853], ["O", 0.0164, 0.7177, 0.8093], ["O", 0.1467, 0.2809, 0.356], ["O", 0.6804, 0.2049, 0.0026], ["O", 0.6143, 0.3273, 0.8089], ["O", 0.1725, 0.0674, 0.9966], ["O", 0.3561, 0.2519, 0.426], ["Si", 0.1685, 0.257, 0.6983], ["Si", 0.6798, 0.4349, 0.834], ["O", 0.4303, 0.502, 0.2582], ["O", 0.3841, 0.5305, 0.813], ["O", 0.024, 0.0755, 0.844], ["Si", 0.2323, 0.2254, 0.4559], ["Si", 0.1294, 0.6419, 0.1675], ["O", 0.5465, 0.5976, 0.4124], ["Si", 0.1701, 0.8912, 0.2439], ["O", 0.2141, 0.1371, 0.7324], ["O", 0.3596, 0.794, 0.5284], ["O", 0.0544, 0.3266, 0.1729], ["Si", 0.715, 0.3186, 0.0562], ["Al", 0.3964, 0.3466, 0.5328], ["O", 0.842, 0.1479, 0.6786], ["O", 0.7652, 0.8049, 0.1518], ["Al", 0.5645, 0.5177, 0.0454], ["Si", 0.6825, 0.7006, 0.1828], ["Si", 0.1309, 0.3806, 0.8993], ["Si", 0.7202, 0.8537, 0.7704], ["O", 0.9554, 0.2086, 0.5019], ["Si", 0.4595, 0.8449, 0.8245], ["O", 0.8499, 0.9652, 0.28], ["O", 0.3392, 0.6647, 0.3561], ["Si", 0.6999, 0.074, 0.9844], ["Si", 0.6615, 0.6658, 0.4135], ["Al", 0.127, 0.0208, 0.7585], ["O", 0.2546, 0.5992, 0.1413], ["Si", 0.1482, 0.7584, 0.7949], ["O", 0.1944, 0.9269, 0.5959], ["O", 0.7687, 0.4039, 0.9458], ["O", 0.6382, 0.9545, 0.2537], ["O", 0.2691, 0.3843, 0.1863], ["O", 0.1886, 0.3624, 0.779], ["O", 0.4132, 0.9327, 0.9131], ["O", 0.7667, 0.728, 0.7248], ["O", 0.938, 0.3916, 0.332], ["O", 0.7281, 0.6414, 0.2965], ["O", 0.3808, 0.0965, 0.0516], ["O", 0.3842, 0.4752, 0.4751], ["O", 0.1534, 0.8885, 0.815], ["O", 0.6116, 0.3907, 0.0921], ["Si", 0.9603, 0.1656, 0.627], ["O", 0.2173, 0.1693, 0.1813], ["O", 0.5881, 0.5284, 0.8928], ["Si", 0.1157, 0.0014, 0.5155], ["Si", 0.7378, 0.0785, 0.7279], ["O", 0.2177, 0.45, 0.9706], ["O", 0.0117, 0.9793, 0.4322], ["O", 0.7537, 0.9502, 0.6846], ["O", 0.7991, 0.8471, 0.8793], ["O", 0.3728, 0.8617, 0.7245], ["O", 0.0396, 0.0485, 0.6257], ["O", 0.9683, 0.129, 0.0516], ["O", 0.2583, 0.9498, 0.1603], ["O", 0.0609, 0.968, 0.2259], ["O", 0.6606, 0.615, 0.0846], ["O", 0.0926, 0.2638, 0.9472], ["Al", 0.3388, 0.8056, 0.3896], ["Si", 0.0606, 0.1311, 0.957], ["O", 0.4612, 0.1479, 0.8521], ["O", 0.0746, 0.546, 0.2487], ["O", 0.1387, 0.7643, 0.2161], ["O", 0.2151, 0.8864, 0.3693], ["Si", 0.1823, 0.2908, 0.2176], ["O", 0.7528, 0.0676, 0.8624], ["Si", 0.4955, 0.6005, 0.8073], ["Al", 0.3035, 0.5564, 0.9279], ["Si", 0.5631, 0.8544, 0.3064], ["Al", 0.0458, 0.617, 0.922], ["O", 0.0202, 0.4656, 0.9041], ["O", 0.5882, 0.8613, 0.7891], ["O", 0.4402, 0.8892, 0.3324], ["O", 0.0334, 0.2557, 0.6924], ["Al", 0.9897, 0.268, 0.3815], ["O", 0.6313, 0.7988, 0.4113], ["O", 0.0575, 0.6476, 0.0585], ["Si", 0.4216, 0.5639, 0.3821], ["Si", 0.754, 0.9343, 0.189], ["O", 0.2051, 0.7302, 0.6778]]}, "structure_after_r2scan": {"lattice_angstrom": [[12.009, 0.277, -0.106], [0.277, 11.945, 0.543], [-0.106, 0.543, 12.414]], "sites_fractional": [["Al", 0.6996, 0.6249, 0.6621], ["O", 0.5883, 0.0143, 0.9775], ["O", 0.7279, 0.6165, 0.5286], ["O", 0.4345, 0.304, 0.6573], ["O", 0.5608, 0.6361, 0.7023], ["O", 0.1928, 0.6526, 0.894], ["Al", 0.8902, 0.4783, 0.964], ["Al", 0.9487, 0.2098, 0.1494], ["O", 0.462, 0.7324, 0.8679], ["Si", 0.9664, 0.0041, 0.3147], ["O", 0.8221, 0.278, 0.1326], ["O", 0.2124, 0.2969, 0.5647], ["Si", 0.9885, 0.4418, 0.2055], ["Si", 0.4609, 0.059, 0.945], ["O", 0.177, 0.1015, 0.4786], ["O", 0.7518, 0.5122, 0.7542], ["O", 0.4133, 0.5145, 0.0474], ["Si", 0.2697, 0.0605, 0.0992], ["O", 0.6235, 0.1553, 0.7127], ["O", 0.5561, 0.7648, 0.2184], ["Si", 0.344, 0.4937, 0.1639], ["Al", 0.8663, 0.734, 0.8293], ["O", 0.9644, 0.1459, 0.2868], ["O", 0.9148, 0.4724, 0.1002], ["Al", 0.5212, 0.2458, 0.76], ["Si", 0.2866, 0.8189, 0.6273], ["O", 0.8836, 0.618, 0.9194], ["O", 0.7733, 0.0134, 0.0883], ["O", 0.017, 0.7271, 0.8087], ["O", 0.1521, 0.2713, 0.349], ["O", 0.6734, 0.2035, 0.0063], ["O", 0.6005, 0.3515, 0.8119], ["O", 0.188, 0.0771, 0.9945], ["O", 0.3588, 0.237, 0.4406], ["Si", 0.166, 0.2616, 0.6903], ["Si", 0.6765, 0.4462, 0.84], ["O", 0.4339, 0.5028, 0.2576], ["O", 0.3903, 0.5441, 0.8203], ["O", 0.0263, 0.0754, 0.8535], ["Si", 0.2318, 0.2199, 0.4599], ["Si", 0.1247, 0.6408, 0.1602], ["O", 0.5487, 0.5777, 0.4193], ["Si", 0.1681, 0.8776, 0.2451], ["O", 0.211, 0.1364, 0.7307], ["O", 0.3562, 0.775, 0.5342], ["O", 0.0643, 0.3184, 0.1659], ["Si", 0.7176, 0.3116, 0.0546], ["Al", 0.3824, 0.3403, 0.5343], ["O", 0.8402, 0.1687, 0.6804], ["O", 0.7621, 0.8007, 0.1664], ["Al", 0.5669, 0.5235, 0.05], ["Si", 0.674, 0.7003, 0.1927], ["Si", 0.1345, 0.3781, 0.8879], ["Si", 0.7142, 0.8665, 0.7621], ["O", 0.9507, 0.2081, 0.4956], ["Si", 0.4562, 0.8616, 0.8102], ["O", 0.848, 0.959, 0.2864], ["O", 0.3507, 0.671, 0.3487], ["Si", 0.7046, 0.0742, 0.984], ["Si", 0.6588, 0.6509, 0.4185], ["Al", 0.1247, 0.025, 0.7686], ["O", 0.2497, 0.5921, 0.1345], ["Si", 0.1519, 0.7567, 0.7998], ["O", 0.1833, 0.9096, 0.5878], ["O", 0.7699, 0.3978, 0.9433], ["O", 0.6368, 0.9558, 0.2548], ["O", 0.2801, 0.3756, 0.19], ["O", 0.1825, 0.362, 0.7679], ["O", 0.4132, 0.9495, 0.8921], ["O", 0.7661, 0.7451, 0.7136], ["O", 0.9368, 0.3821, 0.3119], ["O", 0.7214, 0.6294, 0.3048], ["O", 0.3942, 0.0742, 0.0575], ["O", 0.3714, 0.4671, 0.4613], ["O", 0.1601, 0.8864, 0.815], ["O", 0.62, 0.3909, 0.0924], ["Si", 0.9558, 0.1748, 0.6227], ["O", 0.2321, 0.1604, 0.1803], ["O", 0.5936, 0.5427, 0.9016], ["Si", 0.1012, 0.0024, 0.5276], ["Si", 0.7421, 0.0985, 0.74], ["O", 0.2295, 0.427, 0.9587], ["O", 0.0059, 0.9778, 0.4409], ["O", 0.7559, 0.9753, 0.6916], ["O", 0.7876, 0.8447, 0.8728], ["O", 0.3686, 0.8741, 0.7102], ["O", 0.0331, 0.0489, 0.6351], ["O", 0.9824, 0.1206, 0.0574], ["O", 0.2531, 0.938, 0.1601], ["O", 0.0558, 0.9587, 0.2348], ["O", 0.6476, 0.623, 0.0977], ["O", 0.0794, 0.266, 0.9356], ["Al", 0.3445, 0.8028, 0.3964], ["Si", 0.0651, 0.1305, 0.9585], ["O", 0.4544, 0.1709, 0.8663], ["O", 0.0719, 0.5361, 0.2353], ["O", 0.1338, 0.7547, 0.2158], ["O", 0.2147, 0.8706, 0.3654], ["Si", 0.1933, 0.2807, 0.2158], ["O", 0.7692, 0.0813, 0.8705], ["Si", 0.4973, 0.6171, 0.8124], ["Al", 0.3064, 0.5438, 0.9301], ["Si", 0.5599, 0.8568, 0.3091], ["Al", 0.0428, 0.6204, 0.9258], ["O", 0.0276, 0.4724, 0.8973], ["O", 0.5817, 0.8791, 0.7682], ["O", 0.4397, 0.8968, 0.3425], ["O", 0.0311, 0.2632, 0.676], ["Al", 0.9901, 0.2571, 0.3723], ["O", 0.6272, 0.7863, 0.412], ["O", 0.0517, 0.6612, 0.0529], ["Si", 0.4242, 0.5582, 0.3769], ["Si", 0.754, 0.9306, 0.1963], ["O", 0.2155, 0.7227, 0.6942]]}, "notes_on_the_results": {"known_limit": "Against 12 measured cases on GaN and SiC, ten of this method's conduction edges were within about 0.8 eV, as often high as low. MgO's was about 3 eV too low, and that of an oxide of Al and Ti 1.5 eV too high. So a change in the barrier for electrons between insulators was no better than predicting none. "}, "run_times": ["r²SCAN and HSE06 on the channel's crystal in our DFT code (4 atoms): 11 s on 16 vCPUs (Intel Xeon).", "melt, quench and vibrations of the glass with PET-MAD, 6 runs (114 atoms): 998 to 3,211 s each on 4 vCPUs (AMD EPYC, Intel Xeon).", "r²SCAN relaxation of the glass in our DFT code, 6 runs (114 atoms): 89 to 119 s each on 16 vCPUs (AMD EPYC).", "levels of the glass in our DFT code, once with HSE06 and twice with dielectric-dependent PBE0, 6 runs (114 atoms): 182 to 553 s each on 16 vCPUs (AMD EPYC).", "melt and quench of the insulator on the channel with PET-MAD, 10 runs (291 atoms): 747 to 2,075 s each on 16 vCPUs (AMD EPYC, Intel Xeon).", "r²SCAN relaxation of the stack in our DFT code, 10 runs (381 atoms): 231 to 730 s each on 16 vCPUs (AMD EPYC)."]}